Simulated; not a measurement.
{"formula": "K2CeScSe4", "space_group": "P2/m", "property": "magnetic ground state among collinear orders", "method": {"name": "r²SCAN+rVV10", "program": "dft", "known_error": "On compounds of Ce, Yb and the actinides in our tests, it told rightly whether a magnet has a net moment or is an antiferromagnet in 29 of 41, and gave moments to 30 of 43 that have no magnetic order. Its competing phases and elements may have used any of our builds. Put on one zero, their energies agreed within 0.13 meV per atom in nine of ten, but about one magnetic run in fifty ended in another state."}, "notes": ["The moments are spins alone, and a site's is that within a sphere whose radius is about 0.4 of its atom's shortest bond.", "r²SCAN leaves the 4f electron of trivalent Ce at the Fermi level, which can make an insulator a metal. A partly filled 4f shell has several states in r²SCAN, and a calculation can end in one that is up to 0.1 eV per atom above the lowest.", "Beside the open 4f shell of trivalent Ce, Eu or Yb, the gap in r²SCAN+rVV10 usually opens at the 4f levels, and was 4 to 8 times too narrow in our tests on five oxides.", "The moment on Ce is the spin alone, without the orbital moment, which opposes the spin and is usually larger."], "caution": "Some of these results are doubtful; see the notes after them.", "values": {"magnetic_order": "ferromagnetic", "kind_of_order_is_decided_in_this_method": false, "net_moment_μB_per_formula_unit": 1.0, "magnetisation_T": 0.051, "site_moments_μB": {"Ce": 1.0}, "list_of_orders": [{"order": "spins opposed in all of the Ce–Ce pairs at 4.17 Å, none at 7.24 Å and none at 7.91 Å", "energy_meV_per_magnetic_atom": -0.2}, {"order": "spins opposed in all of the Ce–Ce pairs at 4.17 Å, none at 7.24 Å and all at 7.91 Å", "energy_meV_per_magnetic_atom": -0.2}, {"order": "parallel spins", "energy_meV_per_magnetic_atom": 0}, {"order": "spins opposed in none of the Ce–Ce pairs at 4.17 Å, none at 7.24 Å and all at 7.91 Å", "energy_meV_per_magnetic_atom": 0.0}]}, "structure": {"cell": {"a": 7.243, "b": 4.174, "c": 7.91, "beta": 107.63}, "sites": [["K", "1a", 0, 0, 0], ["K", "1e", 0.5, 0.5, 0], ["Ce", "1f", 0, 0.5, 0.5], ["Sc", "1g", 0.5, 0, 0.5], ["Se", "2m", 0.2567, 0, 0.7092], ["Se", "2n", 0.2841, 0.5, 0.2994]], "relaxed_in": "r²SCAN+rVV10", "starting_structure": "a calculated one from the Alexandria database"}, "ground_state": {"method": "r²SCAN+rVV10", "program": "dft", "energy_above_hull_meV_per_atom": 30}, "notes_on_the_results": {"notes": ["By their coarse meshes of k-points, the list's energies can be several meV off.", "The lowest orders that were compared lie within 1 meV per magnetic atom of each other, so in this method the crystal would order only below about 10 K, if at all, unless other pairs of spins couple more strongly.", "The magnetic order is undecided, since the lowest states are too close to rank with confidence. One of them has opposed spins and no net moment, and the values are for another.", "No state is clearly lower than this one, of those found from nine collinear starts. The list's distances and energies, per Ce, are from rougher runs with fewer k-points, on the structure relaxed from parallel spins. With the full k-points, and relaxed only where that promised a gain, the best other state lies 0.2 meV per Ce lower. That is so slight that parallel spins are shown by convention. The gap depends on the order: in r²SCAN+rVV10 and on the same k-points, another state, with opposed spins and no net moment, has a gap that is 0.06 eV wider. The list leaves out further states, from 0.0 up."]}}